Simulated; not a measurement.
{"formula": "LaPtAuIn", "space_group": "F-43m", "property": "optical response and colour of a metal", "method": {"name": "r²SCAN", "program": "dft", "known_error": "In our tests on 21 metals, its reflectance near 633 nm missed the measured one by 4 percentage points in the median, but by 19 to 28 in copper, TiN and AuAl₂, and in an earlier test by 38 in VN."}, "notes": ["The spectrum is that of independent particles, without local fields or spin–orbit coupling. The free electrons' damping isn't calculated, but taken as 0.1 eV. The transitions between bands are smeared by 0.1 eV, and their lifetimes, which would smooth peaks and dips, are left out.", "A reflectance is a flat surface's at normal incidence, and the colour is that of its mirror reflection in daylight. They and ε are means over polarisations. The film is free-standing and has that mean ε, and the sunlight is AM1.5G. The sphere is far smaller than the wavelength, and a value for a range is a mean over photon energy. The dip is the lowest clear local minimum from 390 to 750 nm, and its place is only rough.", "r²SCAN puts the filled d bands of Au too high, so any transitions from them begin too low, in a true metal by some tenths of an eV. r²SCAN misplaces the f levels of La, so the transitions from or to them are unreliable.", "The lowest plasmon is taken as the first energy at which ε₁ rises through zero with an ε₂ under 2, or under 5 if that zero is sharp. The strongest peak of energy loss can lie far higher. Over 8 eV ε₁ often grazes zero, so the plasmon can be many eV wide, and another zero could have counted. Its energy hasn't been tested against measurement."], "structure": {"cell": {"a": 7.1}, "sites": [["La", "4a", 0, 0, 0], ["Pt", "4c", 0.25, 0.25, 0.25], ["Au", "4d", 0.75, 0.75, 0.75], ["In", "4b", 0.5, 0.5, 0.5]], "relaxed_in": "r²SCAN", "starting_structure": "a calculated one from the Alexandria database"}, "values": {"unscreened_plasma_energy_of_free_electrons_eV": 6.17, "lowest_plasmon_eV": 12.09, "interband_onset_eV": null, "reflectance_percent": {"450 nm": 36, "550 nm": 53, "633 nm": 71, "650 nm": 74}, "permittivity_at_633_nm": {"ε1": -9.2, "ε2": 6.6}, "dip_in_reflectance": {"wavelength_nm": 480, "reflectance_percent": 31}, "interband_ε2": {"0.5 eV": 65, "0.75 eV": 43, "1 eV": 35, "1.25 eV": 22, "1.5 eV": 11, "2 eV": 6.0, "3 eV": 11, "5 eV": 7.3}, "plasmonic_quality_−ε1/ε2_at_633_nm": 1.4, "colour_CIELAB": {"L*": 78, "a*": 11, "b*": 21, "C*": 23}, "sunlight_absorbed_by_an_opaque_piece_percent": 31, "daylight_through_a_10_nm_film_percent": 52, "absorption_of_a_small_sphere_in_water_um2_per_um3": {"400 to 700 nm": 27, "700 to 1350 nm": 3.2}, "mean_interband_ε2_from_800_to_2500_nm": 33}, "ground_state": {"method": "r²SCAN", "program": "dft", "energy_above_hull_meV_per_atom": 127, "magnetic_order": "none"}, "notes_on_the_results": {"notes": ["The mean ε₁ first rises through zero at 2.52 eV, but with an ε₂ of 5.9 that is too damped to count as a plasmon. The lowest zero that is sharp, or has little loss, is the plasmon at 12.09 eV.", "Up to 8 eV, the mean ε₂ of the transitions between bands has local peaks of 11 at 3.0 eV and 8.9 at 5.8 eV. It is already over 1 at 0.3 eV, the lowest energy that is looked at, so no onset is given. A clear window, in which it stays under 1 just above the plasmon, is looked for only where the plasmon lies under 5 eV.", "Between 0.5 and 5 eV, a small sphere of it in water absorbs with its most prominent peak at 2.33 eV, where its cross-section for each volume is 42 μm² per μm³ and ε is −2.9 + 5.8i. By 5 eV that cross-section has risen further, to 64. The sphere's plasmon needs ε₁ near −3.5 and a small ε₂."]}, "run_times": {"this_property": ["r²SCAN single point with independent-particle optics (4 atoms, 9×9×9 k-mesh, 75 bands, k·p interpolation between the k-points): 47 s on 4 vCPUs (Intel Xeon)."]}}